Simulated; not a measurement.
{"material": "PdIn on InAlP₂(001)", "family": "semiconductors under one contact", "design": {"semiconductor": "InAlP2", "face": "(001)", "contact": "PdIn"}, "name": "PdIn on InAlP₂(001)", "semiconductor": "InAlP2", "semiconductor_face": "(001)", "contact": "PdIn", "contact_structure": "CsCl type", "contact_space_group": "Pm-3m", "spin": "none, so any magnetic order is left out", "terminating_element": null, "segregated_element": null, "method": "Periodic cells of alternating semiconductor and contact, each with two interfaces and its own orientation of the contact, which takes the strain. The learned potential PET-MAD chose each cell's endings and arrangement. Our DFT code then relaxed all but the semiconductor's middle in r²SCAN (PAW, 480 eV). A barrier joins r²SCAN's Fermi level to the bulk's HSE06 band edges through the electrostatic potential in that middle, with spin–orbit coupling in the valence edge. It and the interface energy are means of the cell's two interfaces. The interface energy is against the bulk semiconductor and the strained contact, whose strain energy is the learned potential's, at the chemical potentials given, which are in the middle of any range that is left free, and against the pure element for any added atoms. That with no reservoir has each cell at the potentials that favour it least, of those that the two crystals allow with the difference between the two mixed elements held as given. A relaxation has settled once its forces are under 0.12 eV/Å and the next step promises under 0.03 eV, or once they are under 0.35 eV/Å and two steps have gained under 0.03 eV.", "check_against_measurements": {"summary": "The calculated electron barriers were compared with 84 published values, for cleanly laid metals and a few silicides on 16 semiconductors, and their difference between two semiconductors under one contact was 0.42 eV off (root mean square), or 0.38 eV without two partly finished cases. Diamond, SiC, GaN and ZnO were then set aside, as their barriers had been 0.6 to 1.2 eV off in separate checks of changing the contact, and on the other eleven it was 0.30 eV off, against 0.58 eV for predicting none, with barriers that were 0.16 eV too low on average, and nearly 0.4 eV on ZnS, ZnTe and CdTe. The difference between two contacts on one III–V crystal was worse than predicting none, and so was that between two nitrides or other such compounds on Si or Ge. On Ge, counting a later comparison, six of the seven contacts that were calculated under 0.35 eV measure 0.49 to 0.60. The ordered alloys, InAs, GaSb, AlSb, AlP, BP, BAs, BeTe, CdSe, the polar faces of CdS, compound contacts on any of these but Si and Ge, hole barriers, interface energies and the effect of changing the face are unchecked.", "properties": {"electron barrier": {"bar": "missed, with an error in a change of 0.42 eV, against a bar of 0.40 and 1.50 for predicting no change, once two partly finished cases are counted", "least_change_taken_as_resolved": "0.45 eV"}}, "failed": {"a barrier's change between two contacts on one III–V crystal": "an error in a change of 0.22 eV, against a bar of 0.40 and 0.17 for predicting no change", "a barrier's change between two nitrides or other such compounds on Si or Ge": "an error in a change of 0.36 eV, against a bar of 0.40 and 0.26 for predicting no change"}}, "notes": ["every interface is clean and at 0 K; the search lets the outer 3 to 4 Å of each crystal mix, which for a reactive metal can take up most or all of the contact, as that may be only 11 Å thick", "the search is short and can miss the lowest arrangement, and the barriers have no image lowering or band bending", "the k-mesh is shifted to leave out the zone's centre, so states at a band's very edge aren't sampled; a negative barrier means that the Fermi level lies in the band, and its size is rough", "VASP supplied the band edges' small steps from the k-mesh to the true extrema, and the spin–orbit shift", "the two mixed elements' chemical potentials differ as the energies of formation of InP and AlP do, or as nearly as the contact allows", "InAlP₂ is an ordered crystal, which stands for the alloy with equal parts"], "caution": "Some of these results are doubtful; see the notes after them.", "electron_barrier_eV": 1.28, "hole_barrier_eV": 0.95, "hse06_band_gap_eV": 2.23, "interface_energy_J_per_m2": 0.78, "interface_energy_with_no_reservoir_J_per_m2": 1.03, "values_are": "means over the cells", "cells_without_a_result": 0, "barrier_standard_error_eV": 0.07, "barrier_standard_error_is": "from the 0.14 eV by which such a contact's cells usually scatter", "chemical_potentials_against_the_elements_eV": {"In": -0.36, "Al": -1.1, "P": -0.36, "Pd": -0.78}, "cells": [{"contact_face": "(111)", "contact_strains_percent": [4.2, 0.3], "area_angstrom2": 96.6, "formula": "Al24In65P53Pd31", "electron_barrier_eV": 1.23, "hole_barrier_eV": 1.0, "interface_energy_J_per_m2": 0.78, "k_mesh": [4, 2, 1], "largest_force_eV_per_angstrom": 0.091, "relaxation_settled": true, "thickest_mixed_layer_angstrom": 0.0, "contact_atoms": 66, "contact_atoms_over_3.6_angstrom_from_the_semiconductors": 45, "structure_from_the_learned_potential": {"lattice_angstrom": [[-8.024, 0.0, 0.0], [-4.012, -12.035, 0.0], [4.162, 2.413, 38.696]], "species": ["Pd", "Pd", "Pd", "Pd", "Pd", "In", "In", "In", "In", "In", "Pd", "Pd", "Pd", "Pd", "Pd", "In", "In", "In", "In", "In", "Pd", "P", "P", "P", "P", "P", "In", "In", "In", "In", "In", "In", "P", "P", "P", "P", "P", "P", "Al", "Al", "Al", "Al", "Al", "Al", "P", "P", "P", "P", "P", "P", "In", "In", "In", "In", "In", "In", "P", "P", "P", "P", "P", "P", "Al", "Al", "Al", "Al", "Al", "Al", "P", "P", "P", "P", "P", "P", "In", "In", "In", "In", "In", "In", "P", "P", "P", "P", "P", "P", "Al", "Al", "Al", "Al", "Al", "Al", "P", "P", "P", "P", "P", "P", "In", "In", "In", "In", "In", "In", "P", "P", "P", "P", "P", "P", "Al", "Al", "Al", "Al", "Al", "Al", "P", "P", "P", "P", "P", "P", "In", "In", "In", "In", "In", "In", "In", "In", "In", "In", "In", "Pd", "Pd", "Pd", "Pd", "Pd", "In", "In", "In", "In", "In", "Pd", "Pd", "Pd", "Pd", "Pd", "In", "In", "In", "In", "In", "Pd", "Pd", "Pd", "Pd", "Pd", "In", "In", "In", "In", "In", "Pd", "Pd", "Pd", "Pd", "Pd", "In", "In", "In", "In", "In"], "cartesian_positions_angstrom": [[-4.002, -8.834, -15.476], [-8.018, -11.207, -15.477], [-8.022, -6.446, -15.462], [-8.011, -1.549, -15.439], [-4.095, -4.009, -15.225], [-1.37, -4.0, -14.668], [-5.375, -11.191, -14.673], [-9.387, -8.847, -14.668], [-5.374, -6.393, -14.543], [-5.367, -1.613, -14.562], [-2.71, -1.608, -13.78], [-2.714, -6.396, -13.779], [-6.804, -8.876, -13.743], [-10.814, -11.163, -13.755], [-6.86, -4.005, -13.575], [-3.966, -8.741, -12.75], [-7.981, -11.303, -12.754], [-8.088, -6.571, -12.714], [-8.089, -1.423, -12.702], [-3.691, -4.0, -12.485], [-9.106, -3.998, -11.881], [-10.138, -11.825, -11.452], [-6.122, -8.219, -11.449], [-6.007, -4.004, -11.374], [-10.059, -7.66, -11.355], [-2.043, -0.342, -11.351], [-5.989, -1.918, -9.876], [-5.99, -6.086, -9.874], [-10.053, -9.826, -9.851], [-2.019, -5.6, -9.83], [-2.018, -2.403, -9.826], [-6.04, -10.21, -9.846], [-8.006, -1.997, -8.304], [-8.008, -6.014, -8.305], [-4.009, -5.984, -8.275], [-4.01, -2.028, -8.275], [-8.045, -10.039, -8.289], [-4.03, -10.007, -8.288], [-8.018, 0.0, -7.007], [-7.986, -4.006, -7.003], [-8.019, -8.01, -7.007], [-4.01, -0.008, -6.995], [-4.008, -8.001, -6.995], [-4.05, -4.005, -6.956], [-10.023, -8.027, -5.701], [-1.997, -4.011, -5.711], [-6.016, -8.017, -5.698], [-6.028, -4.011, -5.658], [-10.027, -12.041, -5.697], [-6.012, -12.03, -5.702], [-10.03, -10.03, -4.14], [-2.006, -6.018, -4.14], [-6.018, -10.03, -4.14], [-6.018, -6.018, -4.14], [-6.018, -2.006, -4.14], [-2.006, -2.006, -4.14], [-8.024, -10.03, -2.588], [-8.024, -6.018, -2.588], [-4.012, -10.03, -2.588], [-4.012, -6.018, -2.588], [-4.012, -2.006, -2.588], [-8.024, -2.006, -2.588], [-8.024, -8.024, -1.294], [-8.024, -4.012, -1.294], [-4.012, -8.024, -1.294], [-4.012, -4.012, -1.294], [-8.024, -12.035, -1.294], [0.0, 0.0, -1.294], [-10.03, -8.024, 0.0], [-2.006, -4.012, 0.0], [-6.018, -8.024, 0.0], [-6.018, -4.012, 0.0], [-10.03, -12.035, 0.0], [-6.018, -12.035, 0.0], [-10.03, -10.03, 1.552], [-2.006, -6.018, 1.552], [-6.018, -10.03, 1.552], [-6.018, -6.018, 1.552], [-6.018, -2.006, 1.552], [-2.006, -2.006, 1.552], [-8.024, -10.03, 3.104], [-8.024, -6.018, 3.104], [-4.012, -10.03, 3.104], [-4.012, -6.018, 3.104], [-4.012, -2.006, 3.104], [-8.024, -2.006, 3.104], [-8.024, -8.024, 4.398], [-8.024, -4.012, 4.398], [-4.012, -8.024, 4.398], [-4.012, -4.012, 4.398], [-8.024, -12.035, 4.398], [0.0, 0.0, 4.398], [-10.031, -8.018, 5.7], [-2.007, -4.019, 5.71], [-6.016, -8.05, 5.684], [-6.015, -4.016, 5.681], [-10.028, -12.021, 5.684], [-6.019, -12.057, 5.695], [-6.006, -6.035, 7.212], [-6.012, -1.998, 7.214], [-6.032, -10.053, 7.248], [-10.042, -10.023, 7.257], [-2.01, -2.013, 7.278], [-2.012, -6.023, 7.282], [-7.982, -6.03, 8.787], [-7.987, -2.018, 8.793], [-8.034, -10.016, 8.812], [-4.031, -10.076, 8.807], [-4.046, -6.051, 8.814], [-4.044, -1.985, 8.807], [-4.032, -4.012, 10.073], [-7.953, -4.028, 10.074], [-4.056, -8.08, 10.106], [-8.065, -12.009, 10.118], [-8.009, -8.007, 10.115], [-8.021, -0.041, 10.123], [-1.969, -4.041, 11.246], [-10.048, -7.982, 11.342], [-2.031, -0.096, 11.379], [-5.999, -4.019, 11.465], [-10.054, -11.972, 11.48], [-6.038, -8.113, 11.478], [-2.266, -5.938, 12.916], [-2.147, -2.173, 12.938], [-5.705, -6.077, 13.018], [-5.827, -1.963, 13.032], [-9.956, -9.852, 13.03], [-5.936, -10.225, 13.035], [-3.978, -3.946, 14.668], [-8.163, -6.378, 14.796], [-4.101, -8.745, 14.791], [-8.164, -1.546, 14.88], [-8.11, -11.277, 14.808], [-5.449, -1.586, 15.695], [-5.484, -6.383, 15.688], [-5.493, -11.125, 15.734], [-9.513, -8.88, 15.709], [-1.48, -3.96, 15.89], [-6.824, -3.979, 16.545], [-6.853, -8.762, 16.553], [-10.853, -11.235, 16.593], [-2.783, -6.404, 16.59], [-2.768, -1.548, 16.673], [-4.174, -4.005, 17.41], [-8.18, -6.397, 17.589], [-4.201, -8.757, 17.549], [-8.191, -11.219, 17.57], [-8.152, -1.581, 17.687], [-9.471, -8.83, 18.46], [-5.44, -6.362, 18.459], [-1.42, -3.986, 18.567], [-5.396, -1.606, 18.482], [-5.436, -11.174, 18.499], [-2.652, -1.528, 19.53], [-10.735, -11.289, 19.431], [-6.749, -8.75, 19.39], [-2.728, -6.445, 19.428], [-6.702, -3.962, 19.415], [-8.021, -11.19, 20.383], [-4.026, -8.824, 20.359], [-8.03, -6.374, 20.378], [-4.0, -3.988, 20.331], [-7.99, -1.591, 20.486], [-1.327, -3.965, 21.328], [-5.23, -1.593, 21.237], [-5.317, -11.224, 21.281], [-9.338, -8.785, 21.214], [-5.312, -6.381, 21.214], [-2.577, -1.579, 22.304], [-10.618, -11.225, 22.202], [-6.598, -8.814, 22.172], [-2.59, -6.384, 22.19], [-6.609, -3.979, 22.2]]}, "structure_relaxed_in_r2scan": {"lattice_angstrom": [[-8.024, 0.0, 0.0], [-4.012, -12.035, 0.0], [4.053, 2.52, 38.702]], "species": ["Pd", "Pd", "Pd", "Pd", "Pd", "In", "In", "In", "In", "In", "Pd", "Pd", "Pd", "Pd", "Pd", "In", "In", "In", "In", "In", "Pd", "P", "P", "P", "P", "P", "In", "In", "In", "In", "In", "In", "P", "P", "P", "P", "P", "P", "Al", "Al", "Al", "Al", "Al", "Al", "P", "P", "P", "P", "P", "P", "In", "In", "In", "In", "In", "In", "P", "P", "P", "P", "P", "P", "Al", "Al", "Al", "Al", "Al", "Al", "P", "P", "P", "P", "P", "P", "In", "In", "In", "In", "In", "In", "P", "P", "P", "P", "P", "P", "Al", "Al", "Al", "Al", "Al", "Al", "P", "P", "P", "P", "P", "P", "In", "In", "In", "In", "In", "In", "P", "P", "P", "P", "P", "P", "Al", "Al", "Al", "Al", "Al", "Al", "P", "P", "P", "P", "P", "P", "In", "In", "In", "In", "In", "In", "In", "In", "In", "In", "In", "Pd", "Pd", "Pd", "Pd", "Pd", "In", "In", "In", "In", "In", "Pd", "Pd", "Pd", "Pd", "Pd", "In", "In", "In", "In", "In", "Pd", "Pd", "Pd", "Pd", "Pd", "In", "In", "In", "In", "In", "Pd", "Pd", "Pd", "Pd", "Pd", "In", "In", "In", "In", "In"], "cartesian_positions_angstrom": [[-4.068, -8.863, -15.464], [-8.057, -11.118, -15.51], [-8.05, -6.397, -15.434], [-8.036, -1.572, -15.417], [-4.102, -4.015, -15.431], [-1.387, -3.994, -14.668], [-5.392, -11.221, -14.681], [-9.397, -8.818, -14.707], [-5.363, -6.378, -14.525], [-5.351, -1.621, -14.593], [-2.713, -1.593, -13.821], [-2.688, -6.383, -13.841], [-6.788, -8.86, -13.762], [-10.81, -11.16, -13.801], [-6.886, -4.014, -13.538], [-3.956, -8.728, -12.744], [-8.001, -11.303, -12.77], [-8.096, -6.565, -12.688], [-8.085, -1.441, -12.679], [-3.788, -4.006, -12.659], [-9.236, -4.006, -11.901], [-10.15, -11.85, -11.452], [-6.122, -8.196, -11.444], [-5.943, -3.998, -11.343], [-10.056, -7.687, -11.336], [-2.052, -0.334, -11.359], [-5.962, -1.921, -9.856], [-5.965, -6.082, -9.86], [-10.044, -9.85, -9.844], [-2.0, -5.592, -9.82], [-1.998, -2.416, -9.824], [-6.03, -10.209, -9.855], [-7.992, -1.997, -8.303], [-7.992, -6.017, -8.303], [-3.993, -5.988, -8.272], [-3.99, -2.029, -8.271], [-8.033, -10.047, -8.298], [-4.027, -10.01, -8.294], [-8.015, -0.001, -7.003], [-7.982, -4.008, -7.0], [-8.013, -8.017, -7.006], [-4.006, -0.011, -6.991], [-4.008, -8.007, -6.992], [-4.048, -4.009, -6.952], [-10.02, -8.028, -5.7], [-1.994, -4.011, -5.708], [-6.015, -8.018, -5.694], [-6.027, -4.011, -5.655], [-10.026, -12.039, -5.694], [-6.01, -12.03, -5.698], [-10.03, -10.03, -4.14], [-2.006, -6.018, -4.14], [-6.018, -10.03, -4.14], [-6.018, -6.018, -4.14], [-6.018, -2.006, -4.14], [-2.006, -2.006, -4.14], [-8.024, -10.03, -2.588], [-8.024, -6.018, -2.588], [-4.012, -10.03, -2.588], [-4.012, -6.018, -2.588], [-4.012, -2.006, -2.588], [-8.024, -2.006, -2.588], [-8.024, -8.024, -1.294], [-8.024, -4.012, -1.294], [-4.012, -8.024, -1.294], [-4.012, -4.012, -1.294], [-8.024, -12.035, -1.294], [0.0, 0.0, -1.294], [-10.03, -8.024, 0.0], [-2.006, -4.012, 0.0], [-6.018, -8.024, 0.0], [-6.018, -4.012, 0.0], [-10.03, -12.035, 0.0], [-6.018, -12.035, 0.0], [-10.03, -10.03, 1.552], [-2.006, -6.018, 1.552], [-6.018, -10.03, 1.552], [-6.018, -6.018, 1.552], [-6.018, -2.006, 1.552], [-2.006, -2.006, 1.552], [-8.024, -10.03, 3.104], [-8.024, -6.018, 3.104], [-4.012, -10.03, 3.104], [-4.012, -6.018, 3.104], [-4.012, -2.006, 3.104], [-8.024, -2.006, 3.104], [-8.024, -8.024, 4.398], [-8.024, -4.012, 4.398], [-4.012, -8.024, 4.398], [-4.012, -4.012, 4.398], [-8.024, -12.035, 4.398], [0.0, 0.0, 4.398], [-10.033, -8.018, 5.702], [-2.01, -4.014, 5.712], [-6.017, -8.044, 5.689], [-6.015, -4.013, 5.687], [-10.029, -12.023, 5.689], [-6.021, -12.047, 5.702], [-6.008, -6.032, 7.213], [-6.012, -1.998, 7.219], [-6.034, -10.044, 7.252], [-10.045, -10.024, 7.25], [-2.016, -2.008, 7.272], [-2.016, -6.022, 7.271], [-7.993, -6.028, 8.775], [-7.997, -2.01, 8.784], [-8.043, -10.012, 8.805], [-4.029, -10.062, 8.804], [-4.044, -6.046, 8.811], [-4.043, -1.986, 8.813], [-4.046, -4.015, 10.075], [-7.969, -4.023, 10.053], [-4.061, -8.068, 10.108], [-8.074, -12.003, 10.114], [-8.022, -8.004, 10.105], [-8.026, -0.032, 10.11], [-1.982, -4.034, 11.251], [-10.058, -7.969, 11.363], [-2.037, -0.07, 11.371], [-6.018, -4.015, 11.454], [-10.062, -11.966, 11.474], [-6.049, -8.114, 11.466], [-2.122, -5.926, 12.938], [-2.068, -2.132, 12.916], [-5.865, -6.069, 12.992], [-5.864, -1.969, 13.02], [-9.961, -9.874, 13.032], [-5.933, -10.204, 13.041], [-3.958, -3.957, 14.668], [-8.146, -6.428, 14.898], [-4.1, -8.736, 14.803], [-8.16, -1.529, 14.888], [-8.117, -11.304, 14.834], [-5.406, -1.634, 15.671], [-5.372, -6.365, 15.63], [-5.498, -11.098, 15.753], [-9.504, -8.951, 15.708], [-1.445, -4.001, 15.984], [-6.77, -3.998, 16.53], [-6.826, -8.75, 16.58], [-10.831, -11.256, 16.608], [-2.733, -6.422, 16.628], [-2.74, -1.559, 16.678], [-4.11, -3.983, 17.467], [-8.145, -6.37, 17.711], [-4.126, -8.75, 17.586], [-8.127, -11.246, 17.628], [-8.111, -1.589, 17.658], [-9.437, -8.863, 18.458], [-5.409, -6.361, 18.418], [-1.399, -3.983, 18.63], [-5.386, -1.62, 18.48], [-5.421, -11.171, 18.502], [-2.685, -1.535, 19.532], [-10.714, -11.341, 19.411], [-6.716, -8.699, 19.393], [-2.7, -6.49, 19.427], [-6.646, -3.99, 19.369], [-8.027, -11.165, 20.406], [-4.019, -8.873, 20.374], [-8.019, -6.341, 20.43], [-4.015, -4.002, 20.359], [-8.017, -1.602, 20.446], [-1.374, -3.898, 21.403], [-5.317, -1.6, 21.275], [-5.341, -11.294, 21.276], [-9.344, -8.72, 21.215], [-5.301, -6.492, 21.15], [-2.687, -1.521, 22.323], [-10.664, -11.166, 22.177], [-6.652, -8.802, 22.17], [-2.659, -6.3, 22.191], [-6.649, -3.971, 22.163]]}}, {"contact_face": "(110)", "contact_strains_percent": [6.3, 0.3], "area_angstrom2": 96.6, "formula": "Al24In66P48Pd35", "electron_barrier_eV": 1.23, "hole_barrier_eV": 1.0, "interface_energy_J_per_m2": 0.73, "k_mesh": [6, 2, 1], "largest_force_eV_per_angstrom": 0.064, "relaxation_settled": true, "thickest_mixed_layer_angstrom": 0.0, "contact_atoms": 71, "contact_atoms_over_3.6_angstrom_from_the_semiconductors": 48, "structure_from_the_learned_potential": {"lattice_angstrom": [[4.012, 4.012, 0.0], [-12.035, 12.035, 0.0], [-3.656, 6.541, 38.56]], "species": ["In", "In", "In", "In", "In", "In", "Pd", "Pd", "Pd", "Pd", "Pd", "Pd", "Pd", "Pd", "Pd", "Pd", "In", "In", "In", "In", "Pd", "Pd", "In", "In", "In", "In", "In", "In", "In", "In", "P", "P", "P", "P", "P", "P", "Al", "Al", "Al", "Al", "Al", "Al", "P", "P", "P", "P", "P", "P", "In", "In", "In", "In", "In", "In", "P", "P", "P", "P", "P", "P", "Al", "Al", "Al", "Al", "Al", "Al", "P", "P", "P", "P", "P", "P", "In", "In", "In", "In", "In", "In", "P", "P", "P", "P", "P", "P", "Al", "Al", "Al", "Al", "Al", "Al", "P", "P", "P", "P", "P", "P", "In", "In", "In", "In", "In", "In", "P", "P", "P", "P", "P", "P", "Al", "Al", "Al", "Al", "Al", "Al", "P", "P", "P", "P", "P", "P", "In", "In", "In", "In", "In", "In", "Pd", "Pd", "Pd", "In", "In", "In", "In", "In", "In", "Pd", "Pd", "Pd", "Pd", "Pd", "In", "Pd", "In", "Pd", "Pd", "In", "In", "In", "In", "Pd", "Pd", "Pd", "Pd", "Pd", "Pd", "In", "In", "In", "In", "In", "In", "Pd", "Pd", "Pd", "Pd", "Pd", "Pd", "In", "In", "In", "In", "In", "In"], "cartesian_positions_angstrom": [[1.444, 1.781, -14.464], [-1.903, 2.243, -14.293], [-7.176, 13.318, -14.481], [-1.311, 7.042, -14.346], [-7.566, 8.739, -14.309], [-4.293, 8.265, -14.247], [-5.71, 10.896, -14.426], [-3.002, 4.693, -14.421], [-2.205, 10.208, -14.336], [-9.084, 11.194, -14.36], [0.069, 4.323, -14.264], [3.43, 3.779, -14.36], [0.229, 6.801, -12.163], [-8.898, 13.5, -12.358], [-9.507, 8.983, -12.275], [-0.081, 1.944, -12.204], [-4.278, 5.727, -12.314], [-4.14, 10.547, -12.121], [-10.861, 11.484, -12.101], [1.822, 4.029, -12.01], [-2.576, 8.261, -11.975], [-5.793, 7.992, -11.892], [-1.42, 4.477, -11.936], [-7.458, 11.031, -12.059], [-10.087, 13.818, -9.949], [-1.987, 2.164, -9.983], [-6.032, 13.735, -9.805], [-2.03, 10.048, -9.84], [-6.054, 9.548, -9.754], [-1.915, 6.636, -9.945], [-0.011, 2.017, -8.335], [-8.08, 13.994, -8.313], [0.042, 6.104, -8.339], [-3.935, 6.071, -8.346], [-8.056, 9.991, -8.224], [-4.035, 10.037, -8.237], [-0.032, -0.002, -7.031], [0.013, 4.055, -7.049], [-8.057, 12.028, -6.968], [-3.982, 8.019, -6.972], [-3.94, 4.072, -7.017], [-4.038, 12.017, -6.926], [-6.055, 12.032, -5.673], [-10.07, 12.028, -5.705], [-1.954, 8.031, -5.706], [-6.009, 8.016, -5.684], [1.998, 4.012, -5.716], [-1.96, 4.021, -5.702], [-6.018, 10.03, -4.14], [-6.018, 14.041, -4.14], [-2.006, 6.018, -4.14], [-2.006, 10.03, -4.14], [-10.03, 14.041, -4.14], [2.006, 6.018, -4.14], [-4.012, 10.03, -2.588], [-8.024, 10.03, -2.588], [0.0, 6.018, -2.588], [-4.012, 6.018, -2.588], [-8.024, 14.041, -2.588], [0.0, 2.006, -2.588], [-4.012, 12.035, -1.294], [-8.024, 12.035, -1.294], [0.0, 8.024, -1.294], [-4.012, 8.024, -1.294], [0.0, 0.0, -1.294], [0.0, 4.012, -1.294], [-6.018, 12.035, 0.0], [-10.03, 12.035, 0.0], [-2.006, 8.024, 0.0], [-6.018, 8.024, 0.0], [2.006, 4.012, 0.0], [-2.006, 4.012, 0.0], [-6.018, 10.03, 1.552], [-6.018, 14.041, 1.552], [-2.006, 6.018, 1.552], [-2.006, 10.03, 1.552], [-10.03, 14.041, 1.552], [2.006, 6.018, 1.552], [-4.012, 10.03, 3.104], [-8.024, 10.03, 3.104], [0.0, 6.018, 3.104], [-4.012, 6.018, 3.104], [-8.024, 14.041, 3.104], [0.0, 2.006, 3.104], [-4.012, 12.035, 4.398], [-8.024, 12.035, 4.398], [0.0, 8.024, 4.398], [-4.012, 8.024, 4.398], [0.0, 0.0, 4.398], [0.0, 4.012, 4.398], [-6.016, 12.038, 5.684], [-10.033, 12.039, 5.692], [-2.004, 8.014, 5.7], [-6.007, 8.018, 5.688], [2.002, 3.999, 5.696], [-2.011, 3.999, 5.695], [-5.969, 10.033, 7.234], [-6.036, 14.043, 7.239], [-5.993, 6.018, 7.247], [1.957, 6.003, 7.252], [-2.012, 6.002, 7.257], [1.982, 1.999, 7.263], [-8.003, 10.024, 8.739], [-0.046, 1.996, 8.801], [-3.977, 10.07, 8.809], [-8.034, 14.028, 8.812], [-4.005, 5.991, 8.822], [-0.029, 5.966, 8.843], [-8.0, 11.983, 10.059], [-3.981, 8.039, 10.067], [-7.98, 8.089, 10.103], [3.971, 4.017, 10.094], [-0.028, 7.983, 10.128], [-0.068, 3.953, 10.158], [-10.022, 11.983, 11.312], [-6.004, 12.046, 11.384], [-5.949, 8.135, 11.384], [-2.027, 8.019, 11.425], [1.968, 3.943, 11.424], [-2.08, 3.934, 11.485], [-5.32, 10.155, 12.933], [-5.825, 6.12, 12.933], [-9.75, 13.911, 12.917], [-6.25, 14.068, 12.944], [-2.279, 5.995, 13.043], [1.617, 5.879, 13.057], [-0.358, 5.862, 15.036], [-3.547, 10.464, 15.078], [-4.227, 6.219, 15.138], [-8.561, 9.599, 15.123], [0.629, 3.313, 15.245], [-8.025, 14.87, 15.165], [-2.063, 8.109, 15.268], [-2.575, 3.927, 15.392], [-5.679, 8.701, 15.395], [-10.201, 12.939, 15.39], [2.687, 5.349, 15.493], [-6.253, 14.359, 17.301], [-0.447, 8.042, 17.542], [-3.823, 8.346, 17.393], [-8.269, 12.34, 17.259], [2.416, 2.991, 17.552], [-5.119, 11.491, 17.25], [-0.959, 3.49, 17.669], [-7.252, 9.698, 17.522], [-5.998, 6.531, 17.478], [-2.41, 5.995, 17.575], [0.963, 5.527, 17.579], [0.41, 0.937, 17.666], [-9.756, 12.583, 19.756], [-6.698, 11.871, 19.574], [2.651, 5.26, 19.811], [-4.312, 6.445, 19.698], [-0.675, 5.711, 19.798], [-3.588, 11.439, 19.62], [-7.873, 14.607, 19.694], [-8.791, 9.937, 19.776], [0.793, 3.169, 19.82], [-2.23, 8.376, 19.694], [-2.77, 3.796, 19.788], [-5.443, 9.169, 19.59], [-6.349, 14.57, 22.037], [-7.158, 9.297, 21.974], [2.569, 2.846, 22.002], [-0.563, 8.217, 21.861], [-0.984, 3.528, 21.96], [-3.929, 8.582, 21.924], [-8.153, 12.282, 22.051], [-5.122, 11.309, 21.902], [0.427, 0.977, 21.972], [-2.475, 6.086, 21.932], [0.978, 5.514, 21.985], [-5.989, 6.692, 21.902]]}, "structure_relaxed_in_r2scan": {"lattice_angstrom": [[4.012, 4.012, 0.0], [-12.035, 12.035, 0.0], [-3.632, 6.594, 38.634]], "species": ["In", "In", "In", "In", "In", "In", "Pd", "Pd", "Pd", "Pd", "Pd", "Pd", "Pd", "Pd", "Pd", "Pd", "In", "In", "In", "In", "Pd", "Pd", "In", "In", "In", "In", "In", "In", "In", "In", "P", "P", "P", "P", "P", "P", "Al", "Al", "Al", "Al", "Al", "Al", "P", "P", "P", "P", "P", "P", "In", "In", "In", "In", "In", "In", "P", "P", "P", "P", "P", "P", "Al", "Al", "Al", "Al", "Al", "Al", "P", "P", "P", "P", "P", "P", "In", "In", "In", "In", "In", "In", "P", "P", "P", "P", "P", "P", "Al", "Al", "Al", "Al", "Al", "Al", "P", "P", "P", "P", "P", "P", "In", "In", "In", "In", "In", "In", "P", "P", "P", "P", "P", "P", "Al", "Al", "Al", "Al", "Al", "Al", "P", "P", "P", "P", "P", "P", "In", "In", "In", "In", "In", "In", "Pd", "Pd", "Pd", "In", "In", "In", "In", "In", "In", "Pd", "Pd", "Pd", "Pd", "Pd", "In", "Pd", "In", "Pd", "Pd", "In", "In", "In", "In", "Pd", "Pd", "Pd", "Pd", "Pd", "Pd", "In", "In", "In", "In", "In", "In", "Pd", "Pd", "Pd", "Pd", "Pd", "Pd", "In", "In", "In", "In", "In", "In"], "cartesian_positions_angstrom": [[1.433, 1.781, -14.465], [-1.925, 2.22, -14.294], [-7.135, 13.313, -14.455], [-1.292, 6.968, -14.347], [-7.584, 8.792, -14.314], [-4.285, 8.243, -14.261], [-5.65, 10.916, -14.482], [-3.042, 4.676, -14.486], [-2.285, 10.279, -14.362], [-9.155, 11.323, -14.478], [0.08, 4.254, -14.315], [3.471, 3.765, -14.385], [0.262, 6.88, -12.149], [-8.901, 13.5, -12.354], [-9.47, 8.979, -12.25], [-0.113, 1.962, -12.167], [-4.293, 5.756, -12.331], [-4.172, 10.52, -12.091], [-10.837, 11.5, -12.078], [1.838, 4.017, -12.004], [-2.549, 8.248, -11.999], [-5.825, 8.013, -11.917], [-1.434, 4.493, -11.971], [-7.459, 11.039, -12.067], [-10.115, 13.846, -9.93], [-2.0, 2.104, -9.953], [-6.028, 13.745, -9.777], [-2.031, 10.083, -9.829], [-6.038, 9.483, -9.722], [-1.916, 6.595, -9.949], [-0.03, 2.014, -8.311], [-8.092, 13.998, -8.315], [0.024, 6.094, -8.331], [-3.935, 6.07, -8.346], [-8.041, 9.989, -8.224], [-4.024, 10.026, -8.221], [-0.034, -0.009, -7.015], [0.006, 4.054, -7.031], [-8.057, 12.027, -6.968], [-3.977, 8.011, -6.961], [-3.947, 4.07, -7.014], [-4.034, 12.013, -6.918], [-6.053, 12.034, -5.672], [-10.068, 12.028, -5.7], [-1.953, 8.029, -5.697], [-6.004, 8.017, -5.678], [1.993, 4.014, -5.706], [-1.971, 4.022, -5.695], [-6.018, 10.03, -4.14], [-6.018, 14.041, -4.14], [-2.006, 6.018, -4.14], [-2.006, 10.03, -4.14], [-10.03, 14.041, -4.14], [2.006, 6.018, -4.14], [-4.012, 10.03, -2.588], [-8.024, 10.03, -2.588], [0.0, 6.018, -2.588], [-4.012, 6.018, -2.588], [-8.024, 14.041, -2.588], [0.0, 2.006, -2.588], [-4.012, 12.035, -1.294], [-8.024, 12.035, -1.294], [0.0, 8.024, -1.294], [-4.012, 8.024, -1.294], [0.0, 0.0, -1.294], [0.0, 4.012, -1.294], [-6.018, 12.035, 0.0], [-10.03, 12.035, 0.0], [-2.006, 8.024, 0.0], [-6.018, 8.024, 0.0], [2.006, 4.012, 0.0], [-2.006, 4.012, 0.0], [-6.018, 10.03, 1.552], [-6.018, 14.041, 1.552], [-2.006, 6.018, 1.552], [-2.006, 10.03, 1.552], [-10.03, 14.041, 1.552], [2.006, 6.018, 1.552], [-4.012, 10.03, 3.104], [-8.024, 10.03, 3.104], [0.0, 6.018, 3.104], [-4.012, 6.018, 3.104], [-8.024, 14.041, 3.104], [0.0, 2.006, 3.104], [-4.012, 12.035, 4.398], [-8.024, 12.035, 4.398], [0.0, 8.024, 4.398], [-4.012, 8.024, 4.398], [0.0, 0.0, 4.398], [0.0, 4.012, 4.398], [-6.019, 12.041, 5.686], [-10.033, 12.042, 5.693], [-2.005, 8.017, 5.698], [-6.011, 8.024, 5.688], [2.003, 4.004, 5.697], [-2.01, 4.0, 5.696], [-5.983, 10.034, 7.228], [-6.038, 14.046, 7.232], [-6.003, 6.02, 7.24], [1.962, 6.006, 7.249], [-2.012, 6.004, 7.247], [1.99, 2.003, 7.255], [-8.015, 10.026, 8.737], [-0.036, 2.002, 8.789], [-3.99, 10.069, 8.794], [-8.032, 14.039, 8.808], [-4.009, 6.003, 8.8], [-0.028, 5.975, 8.828], [-8.006, 11.992, 10.042], [-3.996, 8.041, 10.051], [-7.989, 8.08, 10.088], [3.969, 4.029, 10.081], [-0.032, 8.0, 10.098], [-0.068, 3.963, 10.136], [-10.023, 12.01, 11.305], [-6.018, 12.044, 11.371], [-5.963, 8.131, 11.373], [-2.034, 8.055, 11.396], [1.968, 3.966, 11.418], [-2.085, 3.96, 11.459], [-5.331, 10.149, 12.918], [-5.807, 6.129, 12.935], [-9.8, 13.942, 12.918], [-6.145, 14.072, 12.91], [-2.267, 6.037, 12.981], [1.506, 5.917, 13.001], [-0.367, 5.93, 15.034], [-3.606, 10.496, 15.102], [-4.146, 6.168, 15.116], [-8.556, 9.541, 15.132], [0.636, 3.375, 15.24], [-7.977, 14.841, 15.168], [-2.106, 8.14, 15.27], [-2.492, 3.942, 15.331], [-5.682, 8.616, 15.331], [-10.219, 13.014, 15.397], [2.696, 5.372, 15.46], [-6.242, 14.348, 17.346], [-0.307, 7.966, 17.442], [-3.924, 8.419, 17.417], [-8.263, 12.329, 17.228], [2.361, 2.992, 17.571], [-5.087, 11.525, 17.317], [-0.997, 3.484, 17.673], [-7.177, 9.73, 17.517], [-5.952, 6.475, 17.48], [-2.42, 6.046, 17.589], [0.981, 5.491, 17.616], [0.39, 0.914, 17.656], [-9.848, 12.486, 19.747], [-6.747, 11.938, 19.658], [2.734, 5.05, 19.858], [-4.287, 6.516, 19.766], [-0.719, 5.716, 19.844], [-3.501, 11.393, 19.669], [-7.921, 14.545, 19.718], [-8.756, 9.916, 19.773], [0.731, 3.134, 19.843], [-2.168, 8.396, 19.711], [-2.778, 3.782, 19.79], [-5.427, 9.209, 19.642], [-6.352, 14.385, 22.057], [-7.132, 9.303, 21.988], [2.521, 2.914, 22.046], [-0.479, 8.116, 21.957], [-1.01, 3.559, 21.983], [-3.929, 8.681, 21.984], [-8.242, 12.261, 22.09], [-5.123, 11.355, 21.93], [0.476, 0.94, 22.012], [-2.512, 6.118, 21.947], [1.014, 5.518, 22.007], [-5.941, 6.696, 21.969]]}}, {"contact_face": "(100)", "contact_strains_percent": [-2.9, -2.9], "area_angstrom2": 80.5, "formula": "Al20In65P41Pd34", "electron_barrier_eV": 1.34, "hole_barrier_eV": 0.89, "interface_energy_J_per_m2": 0.89, "k_mesh": [4, 4, 1], "largest_force_eV_per_angstrom": 0.046, "relaxation_settled": true, "thickest_mixed_layer_angstrom": 0.0, "contact_atoms": 74, "contact_atoms_over_3.6_angstrom_from_the_semiconductors": 56, "structure_from_the_learned_potential": {"lattice_angstrom": [[4.012, 8.024, 0.0], [-8.024, 4.012, 0.0], [-2.981, -0.92, 42.219]], "species": ["Pd", "Pd", "Pd", "Pd", "Pd", "Pd", "Pd", "Pd", "In", "In", "In", "In", "In", "In", "In", "In", "P", "In", "In", "In", "In", "In", "P", "P", "P", "P", "P", "Al", "Al", "Al", "Al", "Al", "P", "P", "P", "P", "P", "In", "In", "In", "In", "In", "P", "P", "P", "P", "P", "Al", "Al", "Al", "Al", "Al", "P", "P", "P", "P", "P", "In", "In", "In", "In", "In", "P", "P", "P", "P", "P", "Al", "Al", "Al", "Al", "Al", "P", "P", "P", "P", "P", "In", "In", "In", "In", "In", "P", "P", "P", "P", "P", "Al", "Al", "Al", "Al", "Al", "P", "P", "P", "P", "P", "In", "In", "In", "In", "In", "Pd", "Pd", "In", "In", "In", "In", "In", "In", "In", "In", "Pd", "Pd", "Pd", "Pd", "Pd", "Pd", "Pd", "Pd", "In", "In", "In", "In", "In", "In", "In", "In", "Pd", "Pd", "Pd", "Pd", "Pd", "Pd", "Pd", "Pd", "In", "In", "In", "In", "In", "In", "In", "In", "Pd", "Pd", "Pd", "Pd", "Pd", "Pd", "Pd", "Pd", "In", "In", "In", "In", "In", "In", "In", "In"], "cartesian_positions_angstrom": [[-1.555, 2.338, -14.386], [-2.499, 5.459, -14.373], [1.477, 3.365, -14.39], [-5.562, 4.376, -14.36], [-3.509, 8.389, -14.22], [3.469, 7.328, -14.181], [0.475, 6.454, -14.128], [-0.471, 9.329, -14.107], [-0.456, 4.334, -12.729], [-3.595, 3.461, -12.731], [0.503, 1.377, -12.618], [-2.526, 10.391, -12.545], [-4.577, 6.402, -12.562], [2.487, 5.285, -12.502], [1.557, 8.396, -12.444], [-1.566, 7.395, -12.414], [-2.019, 3.861, -10.816], [-5.98, 5.444, -9.978], [2.016, 6.337, -9.91], [-2.043, 6.241, -9.819], [-2.011, 10.494, -9.762], [-1.96, 1.561, -9.708], [0.026, 6.058, -8.322], [-4.071, 6.061, -8.312], [-4.037, 10.071, -8.282], [0.109, 1.954, -8.297], [-0.022, 9.99, -8.263], [0.015, 4.005, -7.057], [-3.959, 4.032, -7.016], [-4.066, 8.047, -7.008], [-0.034, 8.013, -6.953], [-7.992, 4.021, -6.939], [-5.965, 4.005, -5.685], [1.979, 4.019, -5.694], [2.001, 8.031, -5.682], [-1.968, 4.013, -5.714], [-2.054, 8.015, -5.694], [-2.006, 10.03, -4.14], [-6.018, 6.018, -4.14], [2.006, 6.018, -4.14], [-2.006, 2.006, -4.14], [-2.006, 6.018, -4.14], [0.0, 10.03, -2.588], [-4.012, 6.018, -2.588], [-4.012, 10.03, -2.588], [0.0, 2.006, -2.588], [0.0, 6.018, -2.588], [-4.012, 4.012, -1.294], [-4.012, 8.024, -1.294], [0.0, 0.0, -1.294], [0.0, 4.012, -1.294], [0.0, 8.024, -1.294], [-6.018, 4.012, 0.0], [2.006, 4.012, 0.0], [2.006, 8.024, 0.0], [-2.006, 4.012, 0.0], [-2.006, 8.024, 0.0], [-2.006, 10.03, 1.552], [-6.018, 6.018, 1.552], [2.006, 6.018, 1.552], [-2.006, 2.006, 1.552], [-2.006, 6.018, 1.552], [0.0, 10.03, 3.104], [-4.012, 6.018, 3.104], [-4.012, 10.03, 3.104], [0.0, 2.006, 3.104], [0.0, 6.018, 3.104], [-4.012, 4.012, 4.398], [-4.012, 8.024, 4.398], [0.0, 0.0, 4.398], [0.0, 4.012, 4.398], [0.0, 8.024, 4.398], [-6.021, 3.986, 5.689], [2.009, 4.024, 5.689], [2.003, 8.014, 5.702], [-2.006, 4.006, 5.682], [-2.003, 8.021, 5.703], [-6.021, 6.012, 7.209], [-1.991, 6.003, 7.245], [-2.026, 2.01, 7.245], [2.018, 6.016, 7.275], [-2.025, 10.02, 7.276], [-4.021, 5.988, 8.759], [0.005, 2.013, 8.76], [-0.001, 5.98, 8.826], [-4.014, 2.021, 8.826], [-4.016, 10.018, 8.859], [-0.001, 8.011, 10.082], [-4.05, 7.944, 10.097], [-7.99, 4.067, 10.098], [-4.036, 4.043, 10.123], [0.019, 3.958, 10.125], [-2.034, 7.992, 11.352], [2.031, 8.022, 11.354], [-2.009, 3.997, 11.422], [-6.016, 4.06, 11.459], [-6.024, 7.937, 11.459], [-2.612, 1.971, 12.846], [-1.406, 6.024, 12.847], [2.499, 6.003, 12.892], [-2.495, 10.004, 12.896], [-6.024, 5.996, 13.17], [-0.419, 9.485, 14.605], [0.424, 6.48, 14.61], [-4.476, 6.464, 15.649], [0.47, 1.471, 15.653], [-0.548, 4.372, 15.842], [-3.46, 3.563, 15.848], [2.524, 5.412, 15.849], [-2.52, 10.545, 15.852], [1.65, 8.478, 15.929], [-1.641, 7.484, 15.933], [-5.521, 4.549, 17.485], [1.518, 3.386, 17.488], [-3.594, 8.492, 17.533], [3.6, 7.463, 17.541], [-1.466, 2.451, 17.624], [-2.538, 5.487, 17.63], [-0.458, 9.522, 17.618], [0.468, 6.436, 17.621], [-3.524, 3.473, 19.299], [1.524, 8.457, 19.284], [0.531, 1.45, 19.29], [-2.484, 10.488, 19.284], [-1.519, 7.497, 19.288], [-0.488, 4.457, 19.299], [2.494, 5.463, 19.285], [-4.537, 6.482, 19.295], [-0.48, 9.476, 21.007], [0.505, 6.477, 21.002], [3.538, 7.472, 20.998], [-3.517, 8.493, 21.009], [-2.515, 5.471, 20.996], [-1.493, 2.443, 20.989], [1.503, 3.456, 21.041], [-5.517, 4.468, 21.05], [-3.502, 3.447, 22.749], [1.521, 8.473, 22.756], [0.485, 1.452, 22.773], [-2.496, 10.486, 22.754], [-1.495, 7.47, 22.728], [-0.512, 4.456, 22.734], [2.512, 5.481, 22.739], [-4.51, 6.475, 22.744], [-0.499, 9.441, 24.49], [0.504, 6.434, 24.471], [3.517, 7.443, 24.526], [-3.497, 8.47, 24.447], [-2.499, 5.473, 24.459], [-1.508, 2.481, 24.525], [1.511, 3.491, 24.474], [-5.502, 4.5, 24.485], [-3.52, 3.485, 26.181], [1.49, 8.435, 26.185], [0.517, 1.474, 26.187], [-2.5, 10.463, 26.183], [-1.511, 7.43, 26.213], [-0.501, 4.487, 26.238], [2.52, 5.431, 26.236], [-4.478, 6.516, 26.219]]}, "structure_relaxed_in_r2scan": {"lattice_angstrom": [[4.012, 8.024, 0.0], [-8.024, 4.012, 0.0], [-2.992, -0.902, 42.159]], "species": ["Pd", "Pd", "Pd", "Pd", "Pd", "Pd", "Pd", "Pd", "In", "In", "In", "In", "In", "In", "In", "In", "P", "In", "In", "In", "In", "In", "P", "P", "P", "P", "P", "Al", "Al", "Al", "Al", "Al", "P", "P", "P", "P", "P", "In", "In", "In", "In", "In", "P", "P", "P", "P", "P", "Al", "Al", "Al", "Al", "Al", "P", "P", "P", "P", "P", "In", "In", "In", "In", "In", "P", "P", "P", "P", "P", "Al", "Al", "Al", "Al", "Al", "P", "P", "P", "P", "P", "In", "In", "In", "In", "In", "P", "P", "P", "P", "P", "Al", "Al", "Al", "Al", "Al", "P", "P", "P", "P", "P", "In", "In", "In", "In", "In", "Pd", "Pd", "In", "In", "In", "In", "In", "In", "In", "In", "Pd", "Pd", "Pd", "Pd", "Pd", "Pd", "Pd", "Pd", "In", "In", "In", "In", "In", "In", "In", "In", "Pd", "Pd", "Pd", "Pd", "Pd", "Pd", "Pd", "Pd", "In", "In", "In", "In", "In", "In", "In", "In", "Pd", "Pd", "Pd", "Pd", "Pd", "Pd", "Pd", "Pd", "In", "In", "In", "In", "In", "In", "In", "In"], "cartesian_positions_angstrom": [[-1.581, 2.332, -14.42], [-2.479, 5.437, -14.406], [1.494, 3.383, -14.405], [-5.569, 4.344, -14.363], [-3.491, 8.37, -14.272], [3.443, 7.345, -14.177], [0.497, 6.451, -14.13], [-0.48, 9.32, -14.161], [-0.451, 4.312, -12.74], [-3.603, 3.455, -12.741], [0.499, 1.37, -12.644], [-2.531, 10.382, -12.576], [-4.578, 6.389, -12.579], [2.508, 5.27, -12.494], [1.542, 8.403, -12.426], [-1.561, 7.387, -12.42], [-2.028, 3.869, -10.823], [-5.987, 5.532, -9.97], [2.037, 6.261, -9.872], [-2.035, 6.248, -9.818], [-2.017, 10.492, -9.796], [-1.976, 1.561, -9.722], [0.021, 6.054, -8.312], [-4.061, 6.061, -8.303], [-4.014, 10.066, -8.264], [0.09, 1.956, -8.29], [-0.028, 9.999, -8.273], [0.005, 4.005, -7.043], [-3.962, 4.028, -7.013], [-4.06, 8.039, -6.989], [-0.035, 8.018, -6.958], [-7.994, 4.021, -6.935], [-5.968, 4.008, -5.687], [1.976, 4.018, -5.694], [1.999, 8.031, -5.688], [-1.976, 4.015, -5.71], [-2.047, 8.017, -5.691], [-2.006, 10.03, -4.14], [-6.018, 6.018, -4.14], [2.006, 6.018, -4.14], [-2.006, 2.006, -4.14], [-2.006, 6.018, -4.14], [0.0, 10.03, -2.588], [-4.012, 6.018, -2.588], [-4.012, 10.03, -2.588], [0.0, 2.006, -2.588], [0.0, 6.018, -2.588], [-4.012, 4.012, -1.294], [-4.012, 8.024, -1.294], [0.0, 0.0, -1.294], [0.0, 4.012, -1.294], [0.0, 8.024, -1.294], [-6.018, 4.012, 0.0], [2.006, 4.012, 0.0], [2.006, 8.024, 0.0], [-2.006, 4.012, 0.0], [-2.006, 8.024, 0.0], [-2.006, 10.03, 1.552], [-6.018, 6.018, 1.552], [2.006, 6.018, 1.552], [-2.006, 2.006, 1.552], [-2.006, 6.018, 1.552], [0.0, 10.03, 3.104], [-4.012, 6.018, 3.104], [-4.012, 10.03, 3.104], [0.0, 2.006, 3.104], [0.0, 6.018, 3.104], [-4.012, 4.012, 4.398], [-4.012, 8.024, 4.398], [0.0, 0.0, 4.398], [0.0, 4.012, 4.398], [0.0, 8.024, 4.398], [-6.021, 3.989, 5.698], [2.009, 4.022, 5.696], [2.004, 8.015, 5.704], [-2.006, 4.006, 5.688], [-2.003, 8.022, 5.704], [-6.018, 6.011, 7.221], [-1.987, 6.004, 7.244], [-2.023, 2.007, 7.245], [2.02, 6.015, 7.277], [-2.017, 10.017, 7.28], [-4.011, 5.985, 8.765], [0.001, 2.014, 8.768], [0.001, 5.984, 8.825], [-4.008, 2.01, 8.829], [-4.012, 10.013, 8.859], [0.005, 8.006, 10.097], [-4.038, 7.943, 10.102], [-7.992, 4.058, 10.098], [-4.018, 4.032, 10.123], [0.013, 3.966, 10.127], [-2.025, 8.004, 11.375], [2.036, 7.999, 11.378], [-2.004, 3.995, 11.448], [-6.01, 4.053, 11.441], [-6.019, 7.946, 11.452], [-2.56, 1.951, 12.878], [-1.464, 6.031, 12.894], [2.517, 5.984, 12.914], [-2.481, 10.025, 12.903], [-6.056, 5.993, 13.129], [-0.41, 9.499, 14.64], [0.423, 6.474, 14.643], [-4.495, 6.475, 15.663], [0.496, 1.475, 15.644], [-0.538, 4.355, 15.868], [-3.456, 3.588, 15.868], [2.532, 5.413, 15.86], [-2.516, 10.558, 15.851], [1.647, 8.482, 15.938], [-1.629, 7.49, 15.951], [-5.514, 4.547, 17.545], [1.504, 3.397, 17.556], [-3.583, 8.495, 17.548], [3.615, 7.49, 17.541], [-1.446, 2.427, 17.639], [-2.544, 5.503, 17.651], [-0.464, 9.536, 17.661], [0.481, 6.424, 17.676], [-3.502, 3.482, 19.3], [1.527, 8.461, 19.287], [0.524, 1.442, 19.306], [-2.485, 10.496, 19.282], [-1.507, 7.502, 19.291], [-0.509, 4.452, 19.298], [2.51, 5.471, 19.275], [-4.523, 6.487, 19.293], [-0.484, 9.504, 21.014], [0.525, 6.457, 20.999], [3.539, 7.469, 20.994], [-3.509, 8.496, 20.976], [-2.528, 5.491, 21.01], [-1.494, 2.437, 20.998], [1.496, 3.462, 20.989], [-5.514, 4.47, 21.027], [-3.502, 3.457, 22.727], [1.53, 8.479, 22.721], [0.502, 1.469, 22.756], [-2.502, 10.49, 22.732], [-1.497, 7.476, 22.683], [-0.502, 4.452, 22.711], [2.525, 5.464, 22.72], [-4.532, 6.493, 22.721], [-0.513, 9.44, 24.431], [0.493, 6.462, 24.404], [3.503, 7.454, 24.465], [-3.475, 8.466, 24.438], [-2.508, 5.482, 24.4], [-1.507, 2.484, 24.492], [1.504, 3.498, 24.496], [-5.49, 4.486, 24.451], [-3.507, 3.486, 26.132], [1.485, 8.451, 26.142], [0.508, 1.463, 26.146], [-2.517, 10.477, 26.128], [-1.512, 7.425, 26.16], [-0.507, 4.512, 26.191], [2.508, 5.452, 26.183], [-4.467, 6.514, 26.166]]}}, {"contact_face": "(110)", "contact_strains_percent": [6.3, 0.3], "area_angstrom2": 96.6, "formula": "Al24In66P48Pd34", "electron_barrier_eV": 1.31, "hole_barrier_eV": 0.93, "interface_energy_J_per_m2": 0.74, "k_mesh": [4, 2, 1], "largest_force_eV_per_angstrom": 0.055, "relaxation_settled": true, "thickest_mixed_layer_angstrom": 0.0, "contact_atoms": 70, "contact_atoms_over_3.6_angstrom_from_the_semiconductors": 48, "structure_from_the_learned_potential": {"lattice_angstrom": [[8.024, 0.0, 0.0], [0.0, 12.035, 0.0], [1.809, 3.569, 38.689]], "species": ["In", "In", "In", "In", "In", "In", "Pd", "Pd", "Pd", "Pd", "Pd", "Pd", "Pd", "Pd", "In", "Pd", "In", "In", "In", "Pd", "Pd", "In", "In", "In", "In", "In", "In", "In", "In", "P", "P", "P", "P", "P", "P", "Al", "Al", "Al", "Al", "Al", "Al", "P", "P", "P", "P", "P", "P", "In", "In", "In", "In", "In", "In", "P", "P", "P", "P", "P", "P", "Al", "Al", "Al", "Al", "Al", "Al", "P", "P", "P", "P", "P", "P", "In", "In", "In", "In", "In", "In", "P", "P", "P", "P", "P", "P", "Al", "Al", "Al", "Al", "Al", "Al", "P", "P", "P", "P", "P", "P", "In", "In", "In", "In", "In", "In", "P", "P", "P", "P", "P", "P", "Al", "Al", "Al", "Al", "Al", "Al", "P", "P", "P", "P", "P", "P", "In", "In", "In", "In", "In", "In", "In", "In", "Pd", "Pd", "In", "In", "Pd", "Pd", "In", "In", "Pd", "Pd", "Pd", "In", "Pd", "Pd", "Pd", "Pd", "In", "In", "In", "In", "In", "Pd", "Pd", "Pd", "Pd", "Pd", "Pd", "In", "In", "In", "In", "In", "In", "Pd", "Pd", "Pd", "Pd", "Pd", "Pd", "In", "In", "In", "In", "In", "In"], "cartesian_positions_angstrom": [[1.252, 7.621, -14.502], [3.807, 11.339, -14.504], [6.836, 3.226, -14.372], [6.585, 9.55, -14.381], [4.177, 5.485, -14.344], [1.589, 1.476, -14.291], [6.362, 0.358, -14.572], [1.542, 4.283, -14.42], [1.105, 10.637, -14.318], [4.017, 8.267, -14.379], [6.646, 6.785, -14.422], [4.171, 2.763, -14.508], [5.199, 10.594, -12.315], [2.497, 6.539, -12.392], [-0.055, 5.427, -12.419], [0.364, 2.584, -12.093], [2.562, 9.261, -12.225], [4.759, 1.276, -12.267], [7.638, 11.858, -12.148], [2.283, 11.97, -11.959], [5.651, 3.92, -11.971], [5.349, 7.694, -12.009], [2.87, 3.835, -11.94], [2.04, 1.756, -9.956], [5.976, 9.993, -9.897], [5.921, 5.764, -9.941], [2.002, 6.224, -9.861], [6.151, 2.388, -9.863], [2.024, 10.509, -9.708], [4.061, 2.005, -8.337], [7.975, 6.015, -8.352], [7.982, 10.025, -8.312], [0.078, 2.002, -8.288], [3.986, 6.014, -8.269], [4.037, 10.039, -8.231], [8.006, 8.006, -7.015], [0.033, 4.022, -7.004], [4.05, 0.037, -6.986], [4.0, 3.989, -7.003], [8.002, 0.004, -6.983], [4.007, 8.017, -6.974], [6.027, 0.005, -5.67], [6.029, 4.012, -5.718], [6.019, 8.023, -5.694], [2.013, -0.0, -5.714], [2.015, 4.012, -5.686], [1.986, 8.019, -5.705], [6.018, 10.03, -4.14], [6.018, 2.006, -4.14], [6.018, 6.018, -4.14], [2.006, 10.03, -4.14], [2.006, 2.006, -4.14], [2.006, 6.018, -4.14], [0.0, 10.03, -2.588], [0.0, 2.006, -2.588], [0.0, 6.018, -2.588], [4.012, 10.03, -2.588], [4.012, 2.006, -2.588], [4.012, 6.018, -2.588], [0.0, 0.0, -1.294], [0.0, 4.012, -1.294], [0.0, 8.024, -1.294], [4.012, 12.035, -1.294], [4.012, 4.012, -1.294], [4.012, 8.024, -1.294], [6.018, 0.0, 0.0], [6.018, 4.012, 0.0], [6.018, 8.024, 0.0], [2.006, 0.0, 0.0], [2.006, 4.012, 0.0], [2.006, 8.024, 0.0], [6.018, 10.03, 1.552], [6.018, 2.006, 1.552], [6.018, 6.018, 1.552], [2.006, 10.03, 1.552], [2.006, 2.006, 1.552], [2.006, 6.018, 1.552], [0.0, 10.03, 3.104], [0.0, 2.006, 3.104], [0.0, 6.018, 3.104], [4.012, 10.03, 3.104], [4.012, 2.006, 3.104], [4.012, 6.018, 3.104], [0.0, 0.0, 4.398], [0.0, 4.012, 4.398], [0.0, 8.024, 4.398], [4.012, 12.035, 4.398], [4.012, 4.012, 4.398], [4.012, 8.024, 4.398], [6.015, -0.011, 5.684], [6.015, 3.999, 5.69], [6.018, 8.012, 5.687], [2.01, -0.004, 5.695], [2.01, 4.022, 5.701], [2.004, 8.011, 5.7], [6.032, 10.02, 7.233], [5.987, 1.988, 7.24], [6.007, 6.005, 7.236], [2.014, 2.011, 7.244], [2.008, 10.023, 7.246], [1.996, 6.018, 7.282], [8.008, 1.994, 8.76], [4.032, 10.001, 8.783], [0.0, 10.04, 8.801], [7.989, 5.989, 8.814], [4.026, 6.017, 8.826], [4.005, 1.993, 8.832], [0.009, 8.021, 10.073], [0.028, 0.028, 10.087], [7.93, 3.956, 10.088], [4.004, 11.98, 10.092], [3.995, 4.019, 10.128], [4.091, 8.03, 10.122], [1.915, 3.946, 11.34], [2.047, 7.969, 11.335], [6.026, 0.03, 11.379], [2.02, 11.96, 11.402], [6.09, 8.095, 11.468], [5.971, 3.967, 11.484], [1.754, 5.965, 12.881], [6.593, 10.187, 12.977], [6.319, 6.036, 12.981], [2.055, 1.98, 12.958], [1.835, 9.885, 12.973], [5.51, 1.88, 13.063], [0.357, 1.05, 15.08], [3.396, 5.121, 15.042], [0.258, 10.049, 15.142], [3.638, 2.062, 15.106], [0.462, 7.168, 15.194], [3.215, 11.25, 15.218], [5.883, 11.836, 15.316], [2.969, 8.454, 15.304], [5.663, 9.022, 15.519], [6.13, 3.366, 15.442], [5.892, 6.221, 15.562], [1.901, 0.348, 17.36], [1.859, 6.015, 17.358], [1.93, 3.148, 17.248], [4.442, 4.324, 17.458], [7.407, 2.05, 17.51], [7.314, 7.99, 17.567], [4.405, 10.405, 17.668], [7.249, 11.109, 17.601], [4.629, 1.191, 17.492], [1.777, 9.328, 17.527], [4.331, 7.239, 17.572], [7.311, 5.094, 17.58], [3.169, 2.139, 19.748], [3.17, 8.424, 19.8], [0.586, 3.953, 19.704], [5.822, 0.18, 19.753], [0.475, 9.801, 19.897], [5.835, 6.185, 19.68], [5.834, 3.144, 19.647], [5.848, 9.124, 19.731], [3.161, 5.104, 19.74], [0.53, 1.071, 19.754], [3.042, 11.24, 19.862], [0.639, 7.011, 19.808], [1.766, 0.317, 22.086], [1.95, 5.913, 22.12], [7.083, 2.108, 21.876], [4.51, 10.109, 22.018], [7.236, 8.075, 22.021], [4.515, 4.081, 21.952], [4.466, 1.06, 22.033], [4.527, 7.12, 21.929], [1.811, 3.119, 22.036], [7.174, 11.124, 21.946], [1.843, 9.026, 22.196], [7.156, 5.11, 21.898]]}, "structure_relaxed_in_r2scan": {"lattice_angstrom": [[8.024, 0.0, 0.0], [0.0, 12.035, 0.0], [1.852, 3.668, 38.711]], "species": ["In", "In", "In", "In", "In", "In", "Pd", "Pd", "Pd", "Pd", "Pd", "Pd", "Pd", "Pd", "In", "Pd", "In", "In", "In", "Pd", "Pd", "In", "In", "In", "In", "In", "In", "In", "In", "P", "P", "P", "P", "P", "P", "Al", "Al", "Al", "Al", "Al", "Al", "P", "P", "P", "P", "P", "P", "In", "In", "In", "In", "In", "In", "P", "P", "P", "P", "P", "P", "Al", "Al", "Al", "Al", "Al", "Al", "P", "P", "P", "P", "P", "P", "In", "In", "In", "In", "In", "In", "P", "P", "P", "P", "P", "P", "Al", "Al", "Al", "Al", "Al", "Al", "P", "P", "P", "P", "P", "P", "In", "In", "In", "In", "In", "In", "P", "P", "P", "P", "P", "P", "Al", "Al", "Al", "Al", "Al", "Al", "P", "P", "P", "P", "P", "P", "In", "In", "In", "In", "In", "In", "In", "In", "Pd", "Pd", "In", "In", "Pd", "Pd", "In", "In", "Pd", "Pd", "Pd", "In", "Pd", "Pd", "Pd", "Pd", "In", "In", "In", "In", "In", "Pd", "Pd", "Pd", "Pd", "Pd", "Pd", "In", "In", "In", "In", "In", "In", "Pd", "Pd", "Pd", "Pd", "Pd", "Pd", "In", "In", "In", "In", "In", "In"], "cartesian_positions_angstrom": [[1.248, 7.545, -14.568], [3.808, 11.275, -14.462], [6.866, 3.162, -14.395], [6.609, 9.485, -14.351], [4.211, 5.474, -14.232], [1.654, 1.48, -14.38], [6.332, 0.326, -14.639], [1.529, 4.324, -14.482], [1.104, 10.676, -14.394], [4.03, 8.238, -14.411], [6.679, 6.698, -14.442], [4.183, 2.785, -14.487], [5.247, 10.592, -12.316], [2.449, 6.571, -12.389], [-0.034, 5.387, -12.395], [0.465, 2.563, -12.187], [2.482, 9.275, -12.287], [4.759, 1.252, -12.25], [7.635, 11.876, -12.19], [2.259, 11.997, -12.019], [5.707, 3.893, -12.005], [5.323, 7.733, -11.989], [2.922, 3.867, -11.921], [2.039, 1.8, -9.962], [6.01, 10.062, -9.873], [5.903, 5.766, -9.955], [1.996, 6.19, -9.836], [6.098, 2.394, -9.844], [2.044, 10.591, -9.73], [4.032, 2.001, -8.32], [7.953, 6.019, -8.357], [8.018, 10.03, -8.31], [0.059, 2.01, -8.311], [3.989, 6.003, -8.262], [4.039, 10.04, -8.245], [8.014, 8.006, -7.015], [0.014, 4.023, -7.009], [4.045, 0.027, -6.976], [3.982, 3.982, -6.987], [8.0, 0.009, -6.992], [4.007, 8.016, -6.975], [6.027, 0.006, -5.668], [6.017, 4.011, -5.709], [6.021, 8.025, -5.696], [2.006, 0.002, -5.708], [1.993, 4.014, -5.681], [1.99, 8.019, -5.698], [6.018, 10.03, -4.14], [6.018, 2.006, -4.14], [6.018, 6.018, -4.14], [2.006, 10.03, -4.14], [2.006, 2.006, -4.14], [2.006, 6.018, -4.14], [0.0, 10.03, -2.588], [0.0, 2.006, -2.588], [0.0, 6.018, -2.588], [4.012, 10.03, -2.588], [4.012, 2.006, -2.588], [4.012, 6.018, -2.588], [0.0, 0.0, -1.294], [0.0, 4.012, -1.294], [0.0, 8.024, -1.294], [4.012, 12.035, -1.294], [4.012, 4.012, -1.294], [4.012, 8.024, -1.294], [6.018, 0.0, 0.0], [6.018, 4.012, 0.0], [6.018, 8.024, 0.0], [2.006, 0.0, 0.0], [2.006, 4.012, 0.0], [2.006, 8.024, 0.0], [6.018, 10.03, 1.552], [6.018, 2.006, 1.552], [6.018, 6.018, 1.552], [2.006, 10.03, 1.552], [2.006, 2.006, 1.552], [2.006, 6.018, 1.552], [0.0, 10.03, 3.104], [0.0, 2.006, 3.104], [0.0, 6.018, 3.104], [4.012, 10.03, 3.104], [4.012, 2.006, 3.104], [4.012, 6.018, 3.104], [0.0, 0.0, 4.398], [0.0, 4.012, 4.398], [0.0, 8.024, 4.398], [4.012, 12.035, 4.398], [4.012, 4.012, 4.398], [4.012, 8.024, 4.398], [6.015, -0.006, 5.69], [6.013, 4.001, 5.697], [6.018, 8.014, 5.694], [2.007, -0.001, 5.701], [2.008, 4.019, 5.704], [2.002, 8.014, 5.704], [6.038, 10.024, 7.236], [5.98, 1.991, 7.247], [6.007, 6.007, 7.246], [2.011, 2.01, 7.251], [2.005, 10.024, 7.25], [1.996, 6.016, 7.278], [8.003, 1.996, 8.764], [4.032, 10.004, 8.774], [0.002, 10.035, 8.81], [7.994, 5.994, 8.818], [4.017, 6.015, 8.822], [3.998, 1.99, 8.838], [0.005, 8.014, 10.094], [0.024, 0.029, 10.092], [7.93, 3.962, 10.094], [3.997, 11.974, 10.096], [3.977, 4.016, 10.13], [4.081, 8.033, 10.11], [1.907, 3.937, 11.365], [2.054, 7.985, 11.349], [6.021, 0.012, 11.383], [2.012, 11.965, 11.413], [6.063, 8.091, 11.464], [5.964, 3.966, 11.473], [1.815, 5.97, 12.877], [6.592, 10.154, 12.981], [6.162, 6.039, 12.986], [2.061, 1.964, 12.985], [1.817, 9.904, 12.985], [5.51, 1.891, 13.023], [0.328, 1.034, 15.108], [3.431, 5.053, 15.042], [0.233, 10.022, 15.193], [3.73, 2.12, 15.105], [0.477, 7.143, 15.162], [3.18, 11.311, 15.214], [5.854, 11.818, 15.301], [2.968, 8.559, 15.337], [5.661, 9.037, 15.562], [6.235, 3.418, 15.38], [5.893, 6.229, 15.59], [1.896, 0.353, 17.428], [1.853, 5.947, 17.378], [1.923, 3.146, 17.221], [4.47, 4.09, 17.482], [7.42, 2.183, 17.528], [7.39, 7.975, 17.549], [4.382, 10.506, 17.682], [7.278, 11.159, 17.578], [4.651, 1.203, 17.491], [1.788, 9.382, 17.548], [4.256, 7.229, 17.514], [7.276, 5.113, 17.61], [3.242, 2.071, 19.78], [3.164, 8.34, 19.807], [0.642, 4.102, 19.727], [5.84, 0.086, 19.75], [0.458, 9.801, 19.881], [5.796, 6.362, 19.633], [5.913, 3.137, 19.687], [5.83, 9.163, 19.662], [3.254, 5.101, 19.735], [0.525, 1.119, 19.744], [3.042, 11.201, 19.942], [0.622, 7.031, 19.824], [1.766, 0.457, 22.085], [1.923, 5.885, 22.056], [7.068, 2.029, 21.939], [4.618, 10.008, 22.068], [7.196, 8.209, 22.08], [4.545, 3.929, 21.953], [4.497, 1.019, 22.062], [4.544, 7.11, 21.948], [1.805, 3.164, 22.007], [7.235, 11.14, 21.966], [1.856, 9.043, 22.172], [7.092, 5.188, 21.898]]}}], "notes_on_the_results": {"notes": ["the search could add or remove atoms at the chemical potentials given, as if from a reservoir, and the interface energy includes what that gained; had the two crystals been their only source, with pure elements left over or the alloy's proportions shifted, the same cells would give 1.03 J/m², or less if those elements reacted in turn", "along (001) this ordered alloy is a stack of pure planes, and the search tried only three of each face's four endings, so which parent compound's layer meets the contact, and a surplus of up to a plane, may come from that limit or from only a slight preference"]}, "run_times": ["structure search with the learned potential PET-MAD, 4 runs (160 to 173 atoms): 514 to 794 s each on 16 vCPUs (AMD EPYC, Intel Xeon).", "r²SCAN relaxation in our DFT code, 4 runs (160 to 173 atoms): 154 to 363 s each on 16 vCPUs (AMD EPYC).", "r²SCAN single point in our DFT code (173 atoms): 787 s on 16 vCPUs (AMD EPYC).", "r²SCAN single point in our DFT code, 2 runs (160 to 173 atoms): 144 to 276 s each on 60 vCPUs (Intel Xeon).", "r²SCAN single point in our DFT code (172 atoms): 271 s on 16 vCPUs (AMD EPYC)."]}